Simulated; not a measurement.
{"material": "Au(111) on Mo₂B(101) (CuAl₂ structure)", "family": "metal films on borides", "design": {"metal": "Au(111)", "substrate": "Mo2B(101)"}, "interface": "Au(111) on Mo₂B(101) (CuAl₂ structure)", "metal_structure": "fcc", "model": "A clean film on a clean face, at 0 K. It is strained to a common cell with at least six of its atoms to a layer, and never to a smaller one or a multiple of that, even where the two lattices match, so it usually meets the face at many different sites. The work of adhesion is the work to part them, or twice the metal's surface energy if that is less. The contact angle follows from it by the Young–Dupré equation.", "method": "r²SCAN+rVV10 with PAW at 450 eV, in the DFT code. The learned potential PET-MAD searched for the face's reconstruction and the film's placing, and DFT relaxed the lowest that it found, with the ceramic's lower half held and the film's outer layers rigid. There is no dipole correction. The metal's surface energy is for the film's own strain, by r²SCAN+rVV10, with its own PAW datasets and a smooth cutoff centred on 420 eV. The crystal was strained in the plane as the film is, and its planes' spacing was relaxed. A slab of eight such planes, with one cell in the plane and so no room to reconstruct, was relaxed along its normal, and counted from that crystal. Left free, its planes had moved sideways by under 0.5 Å. With no strain that method gives 1.21 J/m², against 1.22 at 450 eV in the DFT code. Each material's crystal, the ceramic's surface energy and an insulator's band edges were calculated once beforehand, and aren't among this design's timed runs. The crystals and edges are from the DFT code, and a surface energy whose method isn't given above is from the DFT code.", "check_against_measurements": {"summary": "The work of adhesion was compared with published wetting, mostly read at second hand (Samsonov 1973, Passerone 2006 and 2007, and others). Nearly all is of liquid drops, whose works were divided by 0.78, the median ratio of the liquids' measured tensions to the calculated surface energies. On 18 pairs, changes were 1.21 J/m² off, against 1.36 for predicting none. All 18 were calculated to wet fully, though 13 were measured at over 90°, perhaps on oxidised faces. Each value is then twice the metal's surface energy, whatever the substrate. With one disputed pair, Cu on TiB₂, the method is no better than predicting no change. The height is unchecked. Those pairs are all on TiB₂, ZrB₂ and HfB₂, so the other borides are unchecked, as are films of Sb, Bi and compounds.", "properties": {"work of adhesion": {"bar": "missed, with an error in a change of 1.21 J/m² where at most 0.45 was allowed, and 55% of signs right where 80% were needed", "least_change_taken_as_resolved": "1.3 J/m²"}}}, "caution": "Some of these results are doubtful; see the notes after them.", "work_of_adhesion_J_per_m2": 2.03, "work_to_part_J_per_m2": 3.17, "work_to_part_before_sides_relax_J_per_m2": 3.95, "work_to_part_by_PET_MAD_J_per_m2": 2.35, "given_back_as_sides_relax_J_per_m2": {"film": 0.61, "ceramic": 0.16}, "contact_angle_degrees": 0, "metal_surface_energy_J_per_m2": 1.02, "ceramic_surface_energy_mean_of_both_faces_J_per_m2": 3.54, "first_layer_above_highest_ceramic_atom_angstrom": 2.05, "first_layer_to_nearest_ceramic_atom": {"Au–Mo": {"least_angstrom": 2.65, "mean_angstrom": 2.79, "film_atoms": 12, "film_atoms_near_the_least": 12, "near_means_within_angstrom": 0.35}, "Au–B": {"least_angstrom": 2.25, "mean_angstrom": 3.09, "film_atoms": 12, "film_atoms_near_the_least": 3, "near_means_within_angstrom": 0.35}}, "in_the_top_angstrom_of_a_cell_of_the_bare_face": "2 Mo and 1 B", "area_angstrom2": 80.6, "film_principal_strains": [-0.0331, -0.0463], "angle_as_laid_between_film_shortest_in_plane_bond_and_face_shortest_repeat_degrees": 7.5, "k_mesh": [5, 2, 1], "crystals": ["Mo₂B is indexed in I4/mcm, with a = 5.530 Å, c = 4.740 Å, as DFT relaxed it. It started from the Crystallography Open Database's entry 1511240, which PET-MAD relaxed first."], "structure_relaxed_by_PET_MAD": {"cell_angstrom": [[3.344, 4.404, 0.0], [-11.602, 8.809, 0.0], [0.0, 0.0, 30.278]], "elements": ["Mo", "Mo", "Mo", "Mo", "B", "B", "B", "B", "Mo", "Mo", "Mo", "Mo", "Mo", "Mo", "Mo", "Mo", "B", "B", "B", "B", "Mo", "Mo", "Mo", "Mo", "Mo", "Mo", "Mo", "Mo", "B", "B", "B", "B", "Mo", "Mo", "Mo", "Mo", "Mo", "Mo", "Mo", "Mo", "B", "B", "B", "B", "Mo", "Mo", "Mo", "Mo", "Mo", "Mo", "Mo", "Mo", "B", "B", "B", "B", "Mo", "Mo", "Mo", "Mo", "Mo", "Mo", "Mo", "Mo", "B", "B", "B", "B", "Mo", "Mo", "Mo", "Mo", "Au", "Au", "Au", "Au", "Au", "Au", "Au", "Au", "Au", "Au", "Au", "Au", "Au", "Au", "Au", "Au", "Au", "Au", "Au", "Au", "Au", "Au", "Au", "Au", "Au", "Au", "Au", "Au", "Au", "Au", "Au", "Au", "Au", "Au", "Au", "Au", "Au", "Au", "Au", "Au", "Au", "Au", "Au", "Au", "Au", "Au", "Au", "Au"], "positions_angstrom": [[-5.477, 8.922, 5.5], [-10.05, 8.922, 5.5], [0.323, 4.518, 5.5], [-4.249, 4.518, 5.5], [-4.465, 6.844, 5.777], [-5.694, 11.248, 5.777], [1.335, 2.44, 5.777], [0.107, 6.844, 5.777], [-2.078, 6.218, 5.97], [-6.651, 6.218, 5.97], [-7.879, 10.623, 5.97], [-0.85, 1.814, 5.97], [-3.223, 8.277, 7.101], [-7.796, 8.277, 7.101], [2.578, 3.872, 7.101], [-1.995, 3.872, 7.101], [-5.458, 7.604, 7.365], [-6.686, 12.009, 7.365], [0.343, 3.2, 7.365], [-0.885, 7.604, 7.365], [-4.375, 5.589, 7.744], [-5.604, 9.994, 7.744], [-10.176, 9.994, 7.744], [0.197, 5.589, 7.744], [-2.097, 6.254, 8.937], [-6.67, 6.254, 8.937], [-7.898, 10.659, 8.937], [-0.869, 1.85, 8.937], [-6.756, 8.601, 9.232], [-11.328, 8.601, 9.232], [-0.955, 4.197, 9.232], [-5.528, 4.197, 9.232], [-4.47, 8.042, 9.521], [-9.042, 8.042, 9.521], [1.331, 3.638, 9.521], [-3.241, 3.638, 9.521], [-4.422, 5.705, 10.778], [-5.658, 10.102, 10.757], [-10.237, 10.101, 10.789], [0.147, 5.7, 10.759], [-2.088, 5.085, 10.932], [-6.672, 5.097, 10.966], [-7.9, 9.49, 10.947], [-0.881, 0.679, 10.967], [-2.246, 7.457, 11.349], [-6.815, 7.457, 11.355], [-8.065, 11.844, 11.36], [-1.015, 3.047, 11.356], [-4.549, 8.179, 12.53], [-9.159, 8.192, 12.502], [1.224, 3.771, 12.554], [-3.333, 3.803, 12.5], [-3.456, 6.179, 13.043], [-8.074, 6.159, 12.921], [-9.311, 10.561, 13.029], [-2.269, 1.751, 12.946], [-5.704, 5.471, 13.138], [-6.982, 9.918, 13.135], [0.048, 1.037, 13.159], [-1.164, 5.517, 13.112], [-2.23, 7.591, 14.504], [-6.927, 7.586, 14.328], [-8.133, 11.954, 14.494], [-1.138, 3.169, 14.382], [-4.418, 6.946, 14.414], [-9.056, 6.895, 14.37], [1.308, 2.492, 14.438], [-3.278, 2.508, 14.358], [-3.296, 4.798, 14.92], [-4.524, 9.286, 14.835], [-9.211, 9.166, 14.906], [0.984, 4.862, 14.892], [1.035, 6.492, 17.265], [2.213, 8.988, 16.779], [-0.956, 8.362, 17.375], [-4.222, 8.982, 17.509], [0.34, 10.958, 17.159], [-2.243, 10.398, 16.077], [-4.584, 11.741, 17.033], [-7.362, 12.218, 17.35], [-3.434, 14.19, 16.134], [-5.739, 14.408, 17.589], [3.426, 5.754, 16.063], [4.816, 8.134, 17.379], [1.412, 5.24, 19.866], [3.086, 7.433, 19.633], [0.337, 7.793, 19.86], [-2.472, 8.121, 19.82], [1.997, 9.991, 19.567], [-0.799, 10.324, 19.748], [-3.554, 10.701, 19.707], [-6.301, 11.068, 19.736], [-1.914, 12.878, 19.956], [-4.622, 13.261, 19.858], [-7.411, 13.693, 19.858], [-5.726, 15.894, 19.958], [2.712, 4.201, 22.41], [4.384, 6.403, 22.41], [1.614, 6.77, 22.41], [-1.156, 7.137, 22.41], [3.286, 8.972, 22.41], [0.516, 9.339, 22.41], [-2.253, 9.706, 22.41], [-5.023, 10.074, 22.41], [-0.581, 11.909, 22.41], [-3.351, 12.276, 22.41], [-6.12, 12.643, 22.41], [-4.448, 14.845, 22.41], [0.133, 6.158, 24.778], [1.805, 8.361, 24.778], [-0.964, 8.728, 24.778], [-3.734, 9.095, 24.778], [0.708, 10.93, 24.778], [-2.062, 11.297, 24.778], [-4.831, 11.664, 24.778], [-7.601, 12.031, 24.778], [-3.159, 13.866, 24.778], [-5.929, 14.233, 24.778], [2.903, 5.791, 24.778], [4.575, 7.994, 24.778]]}, "structure_relaxed_by_DFT": {"cell_angstrom": [[3.344, 4.404, 0.0], [-11.602, 8.809, 0.0], [0.0, 0.0, 30.278]], "elements": ["Mo", "Mo", "Mo", "Mo", "B", "B", "B", "B", "Mo", "Mo", "Mo", "Mo", "Mo", "Mo", "Mo", "Mo", "B", "B", "B", "B", "Mo", "Mo", "Mo", "Mo", "Mo", "Mo", "Mo", "Mo", "B", "B", "B", "B", "Mo", "Mo", "Mo", "Mo", "Mo", "Mo", "Mo", "Mo", "B", "B", "B", "B", "Mo", "Mo", "Mo", "Mo", "Mo", "Mo", "Mo", "Mo", "B", "B", "B", "B", "Mo", "Mo", "Mo", "Mo", "Mo", "Mo", "Mo", "Mo", "B", "B", "B", "B", "Mo", "Mo", "Mo", "Mo", "Au", "Au", "Au", "Au", "Au", "Au", "Au", "Au", "Au", "Au", "Au", "Au", "Au", "Au", "Au", "Au", "Au", "Au", "Au", "Au", "Au", "Au", "Au", "Au", "Au", "Au", "Au", "Au", "Au", "Au", "Au", "Au", "Au", "Au", "Au", "Au", "Au", "Au", "Au", "Au", "Au", "Au", "Au", "Au", "Au", "Au", "Au", "Au"], "positions_angstrom": [[-5.477, 8.922, 5.5], [-10.05, 8.922, 5.5], [0.323, 4.518, 5.5], [-4.249, 4.518, 5.5], [-4.465, 6.844, 5.777], [-5.694, 11.248, 5.777], [1.335, 2.44, 5.777], [0.107, 6.844, 5.777], [-2.078, 6.218, 5.97], [-6.651, 6.218, 5.97], [-7.879, 10.623, 5.97], [-0.85, 1.814, 5.97], [-3.223, 8.277, 7.101], [-7.796, 8.277, 7.101], [2.578, 3.872, 7.101], [-1.995, 3.872, 7.101], [-5.458, 7.604, 7.365], [-6.686, 12.009, 7.365], [0.343, 3.2, 7.365], [-0.885, 7.604, 7.365], [-4.375, 5.589, 7.744], [-5.604, 9.994, 7.744], [-10.176, 9.994, 7.744], [0.197, 5.589, 7.744], [-2.097, 6.254, 8.937], [-6.67, 6.254, 8.937], [-7.898, 10.659, 8.937], [-0.869, 1.85, 8.937], [-6.756, 8.601, 9.232], [-11.328, 8.601, 9.232], [-0.955, 4.197, 9.232], [-5.528, 4.197, 9.232], [-4.47, 8.042, 9.521], [-9.042, 8.042, 9.521], [1.331, 3.638, 9.521], [-3.241, 3.638, 9.521], [-4.415, 5.691, 10.782], [-5.652, 10.086, 10.772], [-10.229, 10.088, 10.793], [0.162, 5.687, 10.758], [-2.067, 5.076, 10.916], [-6.651, 5.086, 10.949], [-7.883, 9.48, 10.943], [-0.86, 0.669, 10.957], [-2.242, 7.44, 11.343], [-6.815, 7.44, 11.329], [-8.057, 11.84, 11.354], [-1.013, 3.034, 11.338], [-4.53, 8.136, 12.494], [-9.141, 8.158, 12.483], [1.248, 3.739, 12.535], [-3.31, 3.768, 12.462], [-3.46, 6.133, 13.019], [-8.061, 6.13, 12.903], [-9.301, 10.532, 13.009], [-2.249, 1.729, 12.926], [-5.707, 5.434, 13.145], [-6.966, 9.869, 13.14], [0.056, 1.032, 13.153], [-1.151, 5.486, 13.096], [-2.223, 7.529, 14.474], [-6.923, 7.546, 14.321], [-8.105, 11.942, 14.429], [-1.13, 3.166, 14.369], [-4.438, 6.926, 14.403], [-9.067, 6.888, 14.384], [1.32, 2.493, 14.442], [-3.274, 2.507, 14.344], [-3.306, 4.763, 14.892], [-4.544, 9.243, 14.8], [-9.219, 9.155, 14.885], [0.979, 4.871, 14.885], [1.063, 6.495, 17.229], [2.209, 9.012, 16.799], [-0.995, 8.313, 17.322], [-4.27, 8.978, 17.472], [0.272, 10.943, 17.112], [-2.267, 10.346, 16.053], [-4.527, 11.763, 17.054], [-7.394, 12.211, 17.259], [-3.437, 14.215, 16.101], [-5.734, 14.379, 17.557], [3.44, 5.779, 16.055], [4.785, 8.107, 17.336], [1.367, 5.232, 19.798], [3.043, 7.424, 19.526], [0.29, 7.776, 19.787], [-2.516, 8.107, 19.756], [1.95, 9.977, 19.504], [-0.84, 10.313, 19.661], [-3.593, 10.69, 19.634], [-6.347, 11.046, 19.626], [-1.944, 12.868, 19.902], [-4.662, 13.234, 19.826], [-7.451, 13.679, 19.767], [-5.77, 15.886, 19.884], [2.716, 4.199, 22.275], [4.388, 6.402, 22.275], [1.618, 6.769, 22.275], [-1.152, 7.136, 22.275], [3.29, 8.971, 22.275], [0.52, 9.338, 22.275], [-2.249, 9.705, 22.275], [-5.019, 10.072, 22.275], [-0.577, 11.907, 22.275], [-3.347, 12.274, 22.275], [-6.116, 12.641, 22.275], [-4.444, 14.843, 22.275], [0.137, 6.157, 24.642], [1.81, 8.359, 24.642], [-0.96, 8.726, 24.642], [-3.73, 9.093, 24.642], [0.712, 10.928, 24.642], [-2.058, 11.295, 24.642], [-4.827, 11.662, 24.642], [-7.597, 12.029, 24.642], [-3.155, 13.865, 24.642], [-5.925, 14.232, 24.642], [2.907, 5.79, 24.642], [4.579, 7.992, 24.642]]}, "work_of_adhesion_is_capped": "The calculated work to part is larger than the metal's own work of cohesion, so the work of adhesion is the latter. The work to part is the interface's, and a margin of under about 0.1 J/m² doesn't settle which would break first.", "notes_on_the_results": {"warnings": ["The first layer's atoms have moved sideways against one another by 0.6 Å in rms, so that layer has turned or rearranged under the rest of the film, and the results are for that structure. In PET-MAD this placing takes 2.35 J/m² to part, against a median of 2.30 for all 16.", "The first layer has been pulled out of shape. For 3 of its 12 Au, the nearest atom of the film's other layers is 3.76 to 3.86 Å away, against 2.86 Å as it was laid. Parting the film just behind that layer wasn't calculated.", "To fit the cell, the film's area is reduced by over 5%. The metal's surface energy is that strained film's. The comparison with measurements used unstrained ones, so it doesn't test this one.", "The work to part, the contact angle and any cap on the work of adhesion are the strained film's too. A thick film or a drop would shed the strain, and its values would need a less strained cell.", "In every placing that PET-MAD tried, some atom left its layer, so this interface is not abrupt."]}, "run_times": ["search of a film's placings with PET-MAD (120 atoms): 62 s on 16 vCPUs (AMD EPYC).", "r²SCAN+rVV10 relaxation of a slab, 5 runs (48 to 120 atoms): 123 to 2,551 s each on 16 vCPUs (Intel Xeon).", "r²SCAN+rVV10 relaxation of a metal's crystal and slab, 4 runs (8 atoms): 27 to 116 s each on 16 vCPUs (Intel Xeon)."]}